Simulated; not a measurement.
{"formula": "ZrPt6Zn", "space_group": "P4/mmm", "property": "Bader charges", "method": {"name": "r²SCAN, with Bader's analysis of the density", "program": "our DFT code", "known_error": "In our tests on over 100 crystals, our DFT code's and VASP's mean charges of an element differed by 0.01 e in the median, and by about 0.3 e at most, in perchlorates, where our DFT code's match a calculation with all the electrons."}, "notes": ["Sites are numbered by element in the order of the structure's list, and are given only where an element's atoms differ by 0.05 e or more.", "A Bader charge is not an oxidation state: in a salt it's usually smaller, and in an alloy it also counts how the atoms share the space.", "Our own script averages the atoms' charges, and gives any maximum of the density on a bond between two like atoms of a non-metal or metalloid to those atoms.", "Electrons between the atoms, as in an electride, count as an atom's unless the density has a maximum there.", "The values leave out spin–orbit coupling."], "values": {"mean_charges_e": {"Zr": 1.96, "Pt": -0.45, "Zn": 0.77}, "charges_of_unlike_sites_e": {"Pt1": -0.6, "Pt2": -0.29, "Pt3": -0.46}, "mean_basin_volumes_Å3": {"Zr": 11.2, "Pt": 17.1, "Zn": 10.1}}, "structure": {"cell": {"a": 3.983, "c": 7.825}, "sites": [["Zr", "1a", 0, 0, 0], ["Pt", "1c", 0.5, 0.5, 0], ["Pt", "1d", 0.5, 0.5, 0.5], ["Pt", "4i", 0, 0.5, 0.2558], ["Zn", "1b", 0, 0, 0.5]], "relaxed_in": "r²SCAN", "starting_structure": "a calculated one from the Alexandria database"}, "ground_state": {"method": "r²SCAN", "program": "our DFT code", "energy_above_hull_meV_per_atom": 0, "magnetic_order": "none"}, "run_times": {"this_property": ["Our DFT code, r²SCAN single point with Bader charges (8 atoms, 810 k-points): 23 s on 4 vCPUs (AMD EPYC)."]}}